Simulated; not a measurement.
{"formula": "NiPd4Ag2", "space_group": "Cmmm", "property": "relaxed structure and formation energy", "method": {"name": "r²SCAN", "program": "dft", "known_error": "On magnetic metals in our tests, it missed measured formation enthalpies by 0.08 eV per atom and volumes by 2% on average. Its competing phases and elements may have used any of our builds. Put on one zero, their energies agreed within 0.13 meV per atom in nine of ten, but about one magnetic run in fifty ended in another state."}, "notes": ["A learned potential took the relaxation's first steps, and DFT finished it. No distortion of lower symmetry was looked for, except any that an order of spins or orbitals brings, so the crystal may be unstable against one.", "The hull is built from a list of measured and predicted phases of these elements, in the same method. Most of those were relaxed by a learned potential and then loosely by DFT, which in a few left the potential's cell as it was.", "In our tests the cohesive energies of 22 transition metals missed by 0.4 eV per atom on average, and a compound carries its elements' errors in proportion.", "The states at the Fermi level are averaged over about 0.1 eV.", "A label such as Pd1 counts that element's sites, in the structure's order.", "The formation energy is relative to ferromagnetic fcc Ni, fcc Pd (ferromagnetic in r²SCAN, unlike the real metal; the moments lower that metal by about 10 meV per Pd atom) and fcc Ag.", "Our list of phases has no other structure of this formula, so none was compared.", "r²SCAN can give a metal moments that are too large, or that the real one lacks, and can choose the wrong order."], "caution": "Some of these results are doubtful; see the notes after them.", "values": {"formation_energy_eV_per_atom": -0.008, "energy_above_hull_meV_per_atom": 44, "cohesive_energy_eV_per_atom": 3.84, "band_gap_eV": 0.0, "states_at_fermi_level_per_eV_per_atom": 0.55, "unenhanced_sommerfeld_coefficient_mJ_per_K2_per_mol_of_atoms": 1.29, "density_g_per_cm3": 10.91, "volume_Å3_per_atom": 15.22, "magnetic_order": "ferromagnetic", "kind_of_order_is_decided_in_this_method": false, "net_moment_μB_per_formula_unit": 1.77, "dimensions_of_bonding": 3, "is_polar": false, "nearest_neighbours_Å": {"Ni–Pd": 2.57, "Ag–Ag": 2.77, "Pd–Pd": 2.77}, "neighbours": {"Ni": "8 Pd at 2.57 Å and 4 Ni (2 at 2.77 and 2 at 2.78 Å) [cuboctahedron]", "Pd1": "8 Pd (2 at 2.77, 2 at 2.78 and 4 at 2.79 Å) and 4 Ag at 2.84 Å [cuboctahedron]", "Pd2": "4 Ni at 2.57 Å and 8 Pd (2 at 2.77, 2 at 2.78 and 4 at 2.79 Å) [cuboctahedron]", "Ag": "6 Ag (2 at 2.77, 2 at 2.78 and 2 at 2.82 Å) and 4 Pd at 2.84 Å"}, "lowest_mixture_of_other_formulas": [{"formula": "PdAg", "space_group": "R-3m", "share_of_atoms": 0.571, "formation_energy_eV_per_atom": -0.076, "structure_is_from": "the Materials Project"}, {"formula": "NiPd3", "space_group": "P4/mmm", "share_of_atoms": 0.381, "formation_energy_eV_per_atom": -0.023, "structure_is_by_analogy": true}, {"formula": "Ni", "share_of_atoms": 0.048}], "energy_above_that_mixture_meV_per_atom": 44}, "structure": {"cell": {"a": 2.78, "b": 27.692, "c": 2.768}, "sites": [["Ni", "2a", 0, 0, 0], ["Pd", "4i", 0, 0.1317, 0], ["Pd", "4j", 0, 0.44, 0.5], ["Ag", "4j", 0, 0.2943, 0.5]], "relaxed_in": "r²SCAN", "before_relaxation": {"source": "a calculated one from the Alexandria database", "space_group": "Cmmm", "cell": {"a": 2.808, "b": 28.163, "c": 2.791}, "sites": [["Ni", "2a", 0, 0, 0], ["Pd", "4i", 0, 0.1315, 0], ["Pd", "4j", 0, 0.4398, 0.5], ["Ag", "4j", 0, 0.2943, 0.5]]}}, "notes_on_the_results": {"notes": ["The magnetic order is undecided, since the lowest states are too close to rank with confidence."]}, "run_times": {"relaxation_and_ground_state": ["The learned potential PET-OMat, first guess at the structure, which DFT may not use (7 atoms): 8 s on 4 vCPUs (AMD EPYC).", "r²SCAN single point, 9 runs: from 13 s (7 atoms, 320 k-points, light settings) to 44 s (14 atoms, 160 k-points, spin-polarised, light settings) on 4 vCPUs (AMD EPYC), summing to 3.5 min.", "r²SCAN single point, 10 runs (spin-polarised): from 13 s (7 atoms, 1,040 k-points, light settings) to 1.9 min (28 atoms, 260 k-points, light settings) on 16 vCPUs (AMD EPYC), summing to 8.0 min.", "r²SCAN relaxation, 3 runs (7 atoms, spin-polarised): from 12 s (360 k-points, 5 steps) to 27 s (1,152 k-points, 4 steps) on 16 vCPUs (AMD EPYC), summing to 59 s.", "r²SCAN single point (14 atoms, 160 k-points, spin-polarised, light settings): 45 s on 4 vCPUs (AMD EPYC).", "r²SCAN single point (14 atoms, 320 k-points, spin-polarised, light settings): 19 s on 16 vCPUs (AMD EPYC).", "r²SCAN single point with band energies (7 atoms, 1,152 k-points, bands at 386 k-points, spin-polarised): 29 s on 16 vCPUs (AMD EPYC).", "Together these used 2.9 vCPU-hours."]}}